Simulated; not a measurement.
{"step": "Hf(CH3)Cp2* → HfCp2* + CH3*", "abbreviations": {"Cp": "cyclopentadienyl, C5H5"}, "face": "HfN(100)", "about": "Part of a network of reactions for the thermal atomic layer deposition of HfN on itself. The slab was cut from the crystal at rev-vdW-DF2's lattice (a = 4.529 Å), and is 6.9 Å thick, with its lowest 50% of atoms held and Hf and N outermost. In rev-vdW-DF2 it had the lowest surface energy of 6 endings with the film's own formula, of 6 low-index faces that aren't polar, each in its smallest cell. In rev-vdW-DF2's tests of this slab with Cl, CO and an adatom, a finer k-mesh than the energies' moved an energy of adsorption by up to 0.02 eV (1.1%), a wider cell (where the site was the same) by 0.01 eV (0.6%), and more held layers by 0.07 eV (3.0%), where the percentages are of those energies' mean size. Its low work function can bring the program's warning of density in the vacuum, but 7.5 Å more vacuum moved the energies of NH₃, NH₂ and Br by at most 0.001 eV (0.1% of their binding). Vibrations are taken on a rigid slab, so by the reduced mass the stretch of a bond to one of its N, other than H's, can be a quarter or more too low.", "method": "Plane-wave PAW DFT in our DFT code. rev-vdW-DF2 made the structures and vibrations, from starts that learned potentials proposed, and r²SCAN+rVV10, optB88-vdW and RPBE are single points on those structures. optB88-vdW is close kin to rev-vdW-DF2, so their agreement shows little, and RPBE has no dispersion, so it binds large fragments too weakly. A star marks what is adsorbed. Each fragment is alone in its cell on a clean face, where a film that grows is crowded and rough. Energies are electronic, with no zero-point energy unless they say so. The slab is Hf60N60, with its lowest 60 atoms held, in a cell of 1.54 nm² by 25 Å, with a dipole correction. Its k-mesh is 2×2 shifted for structures and 3×3 shifted for energies, which are extrapolated from a Gaussian smearing of 0.2 eV. Each energy had a search for lower electronic states. rev-vdW-DF2's also tested for a magnet, and the other methods have spin only where it found one. Wavenumbers are with the slab held still, so by the reduced mass the stretch of a bond to one of its atoms is too low, by up to about half where that atom is much the lighter. Reactants and products are each at their lowest found, and apart, from runs that aren't among those timed here. Atoms count as bonded within 1.22 times the sum of their covalent radii plus 0.1 Å, and hollows of different stacking aren't told apart.", "search": "The learned potential PET-MAD began 18 scans and 40 guesses with the bonds half made, and refined the lowest, which it also tried at 24 other places. Another learned potential climbed from 32 copies of the lowest tops. DFT tried 1 of the lowest paths, and a lower one may exist. Moves between sites and conformers are taken to be faster than the step. One calculator jumped between all these structures, which is the likely cause of any warning on its trajectory's energy.", "known_errors": ["Against 15 barriers of small molecules on Ru, Rh, Ir and NiAl, derived from measurements (three are those of functionals that match molecular beams, one of them RPBE), the mean absolute error was 0.41 eV (46% of the mean size) in rev-vdW-DF2, 0.50 (55%) in r²SCAN+rVV10, 0.35 (39%) in optB88-vdW and 0.16 (18%) in RPBE. On average rev-vdW-DF2 put the 7 from the gas 0.56 eV (77%) too low, the 5 splittings on the surface 0.29 eV (31%) too low and the 3 recombinations 0.28 eV (22%) too high. In rev-vdW-DF2, 29 differences between them of over 0.2 eV (0.87 on average) were 58% off, and 86% had the right sign. So rev-vdW-DF2 missed our pass mark (0.2 eV and 25%, with differences under 50% off and 85% right in sign). RPBE met it. Trends between faces are barely tested. No measured case had a halogen, a precursor or a large ligand, or was on Mo or a silicide.", "In all 26 whole reactions that were checked against tabulated enthalpies (of metal halides, carbonyls and RuO₄), all four methods put the way from the gaseous precursor to the film too far uphill, by a mean 1.6 to 1.9 eV a molecule (47% to 57% of the mean size). Their spread doesn't show this error, and how it's shared among the steps is unknown.", "A random 162 steps were searched again on PET-MAD alone, about three times as hard and from another seed. In rev-vdW-DF2 its top was over 0.1 eV lower (about 14% of a typical barrier) in 24, and that much higher in 11. Only 10 of the lower ones were converged saddles that lead to the products, and those were at most 0.5 eV lower.", "As a test of the program alone, VASP made r²SCAN+rVV10 single points on the same structures for 1099 steps of smaller fragments without spin. Its barriers differed from our DFT code's by a mean 0.004 eV (0.6% of their mean size), and by at most 0.03."], "outcome": "The top is a saddle that was converged on DFT's forces, with a negative curvature along its mode. DFT relaxations from its two sides gave the structures before and after it. Those could stop at 0.05 eV/Å, so either may be a shelf and no true minimum.", "top_above_the_reactants_eV": {"r²SCAN+rVV10": 0.42, "optB88-vdW": 0.42, "RPBE": 0.38}, "reaction_energy_eV": {"r²SCAN+rVV10": -0.29, "optB88-vdW": -0.24, "RPBE": -0.53, "signs": "agree"}, "rates": {"about": "By transition-state theory, at kT/h over the highest in free energy of the top and the two sides, with no tunnelling, diffusion or count of equivalent paths. Where two fragments meet, a constant is per site, and is to be multiplied by both coverages. The adsorbate's atoms vibrate harmonically on a rigid slab, with imaginary modes and those under 50 cm⁻¹ raised to that, which understates the entropy of what is loosely bound.", "°C": [200, 300, 400], "forward": {"rev-vdW-DF2_zero_point_change_to_the_top_eV": -0.07, "rev-vdW-DF2_prefactor_over_the_top_at_300_°C_per_s": "4.0e+12", "log10_rate_constant_per_s": {"rev-vdW-DF2": [8.0, 8.9, 9.5], "r²SCAN+rVV10": [8.7, 9.5, 10.0], "optB88-vdW": [8.8, 9.5, 10.0], "RPBE": [9.2, 9.9, 10.3], "range": [1.2, 1.0, 0.8], "range_without_RPBE": [0.8, 0.6, 0.5]}}, "backward": {"rev-vdW-DF2_zero_point_change_to_the_top_eV": 0.01, "rev-vdW-DF2_prefactor_over_the_top_at_300_°C_per_s": "2.3e+11", "log10_rate_constant_per_s": {"rev-vdW-DF2": [4.5, 5.7, 6.5], "r²SCAN+rVV10": [3.7, 5.0, 6.0], "optB88-vdW": [4.3, 5.5, 6.4], "RPBE": [1.6, 3.3, 4.5], "range": [2.9, 2.4, 2.0], "range_without_RPBE": [0.8, 0.7, 0.5]}}}, "in_rev-vdW-DF2": {"apart": {"Hf(CH3)Cp2*": "Hf to 4 Hf and 1 N; C to 1 Hf (×3); H to 1 Hf (×2)", "HfCp2*": "Hf to 4 Hf and 1 N; C to 1 Hf (×2); H to 1 Hf (×2)", "CH3*": "C to 1 Hf"}, "along_the_path": {"before": {"eV_against_the_top_on_the_structures_mesh": -0.48, "parting_Hf1–C2_Å": 2.41, "bonded": "Hf to 4 Hf and 1 N; C to 1 Hf (×3); H to 1 Hf (×3)"}, "top": {"eV_against_the_top_on_the_structures_mesh": 0.0, "parting_Hf1–C2_Å": 3.78, "bonded": "Hf to 4 Hf and 1 N; C to 1 Hf (×3); H to 1 Hf (×3)"}, "after": {"eV_against_the_top_on_the_structures_mesh": -0.69, "parting_Hf1–C2_Å": 5.24, "bonded": "Hf to 4 Hf and 1 N; C to 1 Hf (×3); H to 1 Hf (×2)"}}, "at_the_top": {"bonds_to_the_slab_Å": {"Hf1–N(s)": [2.23], "Hf1–Hf(s)": [3.16, 3.29, 3.38, 3.41], "C2–Hf(s)": [2.41], "H4–Hf(s)": [2.34], "C12–Hf(s)": [2.54], "H13–Hf(s)": [2.22], "C20–Hf(s)": [2.54], "H21–Hf(s)": [2.25]}, "own_bonds_Å": {"Hf1–C6": 2.56, "Hf1–C8": 2.57, "C6–C8": 1.43, "Hf1–C10": 2.51, "C8–C10": 1.41, "Hf1–C12": 2.52, "C10–C12": 1.45, "Hf1–C14": 2.55, "C6–C14": 1.41, "C12–C14": 1.44, "Hf1–C16": 2.65, "Hf1–C18": 2.49, "C16–C18": 1.41, "Hf1–C20": 2.41, "C18–C20": 1.45, "Hf1–C22": 2.5, "C20–C22": 1.46, "Hf1–C24": 2.64, "C16–C24": 1.42, "C22–C24": 1.41}, "bader_charge_e": -0.73, "bader_charges_e": {"Hf1": 1.44, "C2": -0.43, "C6": -0.13, "C8": -0.12, "C10": -0.17, "C12": -0.35, "C16": -0.1, "C18": -0.17, "C20": -0.4, "C22": -0.17, "C24": -0.11}, "work_function_eV": {"clean": 2.87, "with_it": 2.88}, "d_band_centre_of_the_bonded_atoms_when_clean_eV": 1.44, "largest_move_of_a_slab_atom_Å": 0.3, "wavenumbers_cm-1": "51 59 63 80 99 104 117 118 154 176 181 211 228 233 250 261 287 301 367 513 573 581 584 587 600 698 715 750 758 785 805 814 819 820 832 860 875 891 898 949 967 987 1001 1034 1037 1051 1056 1099 1105 1189 1205 1219 1288 1317 1323 1363 1368 1393 1396 1402 1424 1429 2575 2885 2897 2904 3040 3124 3134 3137 3144 3149 3155 3157 3162", "structure_Å": "Hf1 0.00 0.00 2.35; C2 1.33 3.53 2.17; H3 2.38 3.45 2.52; H4 1.22 4.66 2.11; H5 0.68 3.24 3.00; C6 1.67 0.14 4.29; H7 1.59 0.96 4.99; C8 1.04 -1.13 4.40; H9 0.41 -1.45 5.23; C10 1.36 -1.91 3.26; H11 1.11 -2.95 3.09; C12 2.26 -1.11 2.46; H13 3.05 -1.58 1.85; C14 2.43 0.16 3.11; H15 3.08 0.96 2.76; C16 -1.24 0.85 4.53; H17 -0.70 1.07 5.45; C18 -1.40 1.73 3.45; H19 -1.16 2.79 3.43; C20 -2.17 1.04 2.43; H21 -2.93 1.60 1.86; C22 -2.42 -0.31 2.92; H23 -3.06 -1.04 2.46; C24 -1.83 -0.39 4.20; H25 -1.83 -1.29 4.82; Hf(s) -1.00 -1.84 -0.01; Hf(s) 2.13 -0.99 -0.08; Hf(s) -1.79 1.34 -0.07; Hf(s) 1.34 2.23 0.14; N(s) 0.18 0.18 0.14; Hf(s) 0.59 5.19 -0.07"}}, "notes": ["Whatever has over nine atoms other than H is in a wider cell than the rest. Each energy is taken against its own cell's clean slab."], "doubts": ["Some of these results are doubtful; see the notes after them."], "notes_on_the_results": {"doubts": ["On a rigid slab the saddle has no imaginary mode, so its lowest one is left out of the rates."]}, "run_times": ["a search for a fragment's poses with the learned potential PET-MAD (145 atoms): 822 s on 16 vCPUs (AMD EPYC).", "a search for a step's saddles with the learned potential PET-MAD (145 atoms): 1,552 s on 16 vCPUs (Intel Xeon).", "rev-vdW-DF2 search for a saddle and its ends in our DFT code, with the learned potential PET-MAD choosing the steps (145 atoms): 2,561 s on 16 vCPUs (AMD EPYC).", "rev-vdW-DF2 relaxation of a slab in our DFT code (120 atoms): 125 s on 16 vCPUs (AMD EPYC).", "a run of our DFT code that needed more memory, 2 runs (120 to 145 atoms): 255 to 1,107 s each on 16 vCPUs (Intel Xeon).", "rev-vdW-DF2 single point on a slab in our DFT code, with a search for lower electronic states, 2 runs (120 to 145 atoms): 487 to 928 s each on 32 vCPUs (AMD EPYC).", "r²SCAN+rVV10 single point on a slab in our DFT code, with a search for lower electronic states, 2 runs (120 to 145 atoms): 627 to 899 s each on 16 vCPUs (AMD EPYC, Intel Xeon).", "optB88-vdW single point on a slab in our DFT code, with a search for lower electronic states, 2 runs (120 to 145 atoms): 207 to 219 s each on 16 vCPUs (AMD EPYC).", "RPBE single point on a slab in our DFT code, with a search for lower electronic states, 2 runs (120 to 145 atoms): 162 to 310 s each on 16 vCPUs (AMD EPYC, Intel Xeon).", "rev-vdW-DF2 single point on a slab in our DFT code, with a search for lower electronic states (120 atoms): 70 s on 16 vCPUs (AMD EPYC).", "searches for saddles and their ends with a learned potential, and not DFT (145 atoms): 31 s on one shared H100.", "rev-vdW-DF2 force constants of an adsorbate by finite differences in our DFT code, 5 runs (145 atoms): 1,168 to 3,958 s each on 16 vCPUs (AMD EPYC, Intel Xeon)."]}